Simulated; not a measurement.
{"about": "The threshold displacement energy is the least kinetic energy that one atom of a crystal has to be given for a defect to be left behind. It decides which ions and electrons damage the crystal in plasma etching, ion implantation and electron microscopy, and it depends strongly on the direction of the kick.", "case": "Ga, bonded to 4 Sb, in GaSb (zinc blende structure), kicked in one direction (about 3° off [1 0 0], 53° from pointing at a bonded neighbour)", "series": ["Displacing Ga, bonded to 4 Sb, in GaSb (zinc blende structure), as the kick's direction (indexed in cubic axes) changes", "Displacing an atom A, bonded to 4 X, in crystals AX of the zinc blende structure, with the kick's direction fixed (about 3° off [1 0 0], 53° from pointing at a bonded neighbour), as the crystal changes"], "method": "Born–Oppenheimer molecular dynamics in r²SCAN, in VASP (plane waves to 300 eV, the PAW files Ga, Sb, one mean-value k-point, no spin, and Gaussian smearing of 0.1 eV), in a cell of 144 atoms at the lattice constants of r²SCAN. One atom of the relaxed crystal is given the kick, and our own velocity Verlet integrator moves the atoms on VASP's forces. Friction on the half of the atoms that lie farthest from the kick stands in for the rest of the crystal. A trajectory ends once every atom is back on a site of its own element, though not necessarily its first one, or once the damage has stopped changing. What is left is then relaxed, and counts as damage if an atom is still out of place and the cell lies over 0.5 eV above the perfect one. The kick is raised in strides of 20%, or more while no atom gets far, and the first stride that leaves damage is halved. Where an atom first went over 1.8 bonds and came back, at under two thirds of the threshold, the kicks 9.5% on either side are tried too.", "limits": "The nuclei are classical and start at rest, with no thermal or zero-point motion, which would blur the threshold. The electrons stay in their lowest state without spin, so excited states and doping play no part. The cell as a whole is neutral, though a vacancy and an interstitial in it can take opposite charges. Damage counts as lasting if it's still there at the end, however small the barrier to its healing, so much of it may not survive at room temperature. A stronger kick doesn't always leave more damage, and a narrow window of damage can be missed between the kicks that were tried, or below them.", "tests_of_the_method": "The cell's size, the friction and the rules for ending a trajectory were tested without DFT, on 180 thresholds in eight classical models of Si, diamond, SiC, GaN, CdTe, quartz and MgO, against longer runs in cells of about 4,000 atoms with no friction, and with the damage relaxed in both. Of the thresholds for any damage, 60% were the same and 86% within 20%, but 8% differed by over a factor of 1.5, and those for a vacancy and an interstitial did about as well. In the same models a search in steps of 9.5% found a lower window of damage in a tenth of the cases, a median 30% lower. The PAW files' errors at short range are from two free atoms' energy in r²SCAN, in VASP at 400 eV, less that with all electrons, in PySCF. Of 24 relaxed vacancy–interstitial pairs that were drawn at random (in Al2O3, AlN, GaAs, Ge, MgO, Si3N4, SiC, SiGe, SiO2), and run for 0.5 ps at about 250 K, 24 lasted. ", "lab_check": "In tetrahedral semiconductors this method passed its check against measurements. It sets r²SCAN's least threshold for a vacancy and an interstitial, over 10 to 16 directions, against one study's least threshold for each atom, as measured by irradiation with electrons: Si in Si, 10.4 against 12.9 eV (−19%, Loferski and Rappaport, Phys. Rev. 111, 432 (1958)); Ge in Ge, 9.52 against 14.5 eV (−34%, Loferski and Rappaport, Phys. Rev. 111, 432 (1958)); C in diamond, 31.1 against 35 eV (−11%, Phys. Rev. B 14, 3690 (1976)); C in SiC (3C), 18 against 21 eV (−14%, Limoge, C. R. Physique 9, 370 (2008)); As in GaAs, 10.4 against 10 eV (+4%, Barry et al., IEEE Trans. Nucl. Sci. 37, 1726 (1990)); P in InP, 10.4 against 8 eV (+30%, Massarani and Bourgoin, Phys. Rev. B 34, 2470 (1986)); Ga in GaN, 23.7 against 19 eV (+25%, IEEE Trans. Nucl. Sci. (2002)). The median error is 19%, against a pass mark of 25%. Of the 13 pairs whose measured values differ by a factor of 1.5 or more, 11 are in the right order, against a mark of 80%, and the error in their log ratios is 32% of those ratios' size, against a mark of 50%. Our rule for an empty site was changed after InP's first results had been seen. That is 7 of the 14 atoms that were planned, and the rest were left out for their cost and their little use in chips. Indium in InP wasn't among them, as its two measurements disagree (3 to 4 eV, and 6.7), but our 10.4 eV is at least 55% over both, and with 6.7 the pairs' order would just miss its mark. Our damage may be among any element and has to last only a picosecond or less, whereas a measurement is put down to one element, and sees only defects that last far longer.", "crystal_in_r²SCAN": {"name": "GaSb (zinc blende structure)", "axes_in_which_directions_are_indexed_Å": {"a": [6.133, 0.0, 0.0], "b": [0.0, 6.133, 0.0], "c": [0.0, 0.0, 6.133]}, "volume_per_atom_Å³": 28.84, "masses_Da": {"Ga": 69.72, "Sb": 121.76}, "shortest_distance_between_the_supercell's_images_Å": 17.9, "the_struck_atom's_bonds_Å": {"Sb": [2.66, 2.66, 2.66, 2.66]}, "the_struck_atom's_Bader_charge": 0.31, "mean_Bader_charges": {"Ga": 0.31, "Sb": -0.31}}, "direction": {"name": "about 3° off [1 0 0], 53° from pointing at a bonded neighbour", "unit_vector": [0.999, 0.008, -0.052], "atoms_near_its_line": [{"element": "Sb", "ahead_Å": 1.46, "aside_Å": 2.22}, {"element": "Sb", "ahead_Å": 1.6, "aside_Å": 2.12}, {"element": "Sb", "ahead_Å": 4.5, "aside_Å": 2.37}, {"element": "Sb", "ahead_Å": 4.69, "aside_Å": 1.98}]}, "threshold_displacement_energy_in_r²SCAN": {"for_any_lasting_damage": {"eV": 12.5, "between_eV": [11.9, 13.1]}, "for_a_vacancy_and_an_interstitial": {"eV": 13.7, "between_eV": [13.1, 14.3]}, "about": "Each is the middle of the two kicks that it lies between. The second needs an empty site: one that is left over when as many sites as possible are each given an atom of their own, within 0.8 of their shortest bond, or 0.65 for an atom of another element that has a nearer site. The second is usually sought up to three times the first, or 153 eV. The first also counts switched bonds and swapped atoms, if they cost over 0.5 eV. Either counts damage among any of the crystal's elements, and not only the struck one."}, "kicks_tried_in_r²SCAN": [{"kick_eV": 6.91, "outcome": "no damage: the crystal healed", "farthest_move_of_the_struck_atom_Å": 3.09, "most_kinetic_energy_of_another_atom_eV": 1.0, "fs": 411, "steps": 74, "drift_in_energy_as_percent_of_the_kick": 0.2}, {"kick_eV": 8.29, "outcome": "no damage: the crystal healed", "farthest_move_of_the_struck_atom_Å": 3.54, "most_kinetic_energy_of_another_atom_eV": 0.9, "fs": 419, "steps": 80, "drift_in_energy_as_percent_of_the_kick": 0.1}, {"kick_eV": 9.95, "outcome": "no damage: the crystal healed", "farthest_move_of_the_struck_atom_Å": 3.93, "most_kinetic_energy_of_another_atom_eV": 1.0, "fs": 437, "steps": 89, "drift_in_energy_as_percent_of_the_kick": 0.0}, {"kick_eV": 11.9, "outcome": "no damage: the crystal healed", "farthest_move_of_the_struck_atom_Å": 4.28, "most_kinetic_energy_of_another_atom_eV": 0.9, "fs": 558, "steps": 102, "drift_in_energy_as_percent_of_the_kick": -0.1}, {"kick_eV": 13.1, "outcome": "damage with no empty site (atoms on another element's site: 1 Ga and 1 Sb)", "farthest_move_of_the_struck_atom_Å": 5.19, "most_kinetic_energy_of_another_atom_eV": 1.6, "stored_energy_eV": 1.4, "fs": 1922, "steps": 284, "drift_in_energy_as_percent_of_the_kick": -0.5}, {"kick_eV": 14.3, "outcome": "damage (empty sites: 1 Ga; atoms between sites or sharing one: 1 Ga)", "farthest_move_of_the_struck_atom_Å": 6.49, "most_kinetic_energy_of_another_atom_eV": 2.4, "stored_energy_eV": 4.17, "fs": 1220, "steps": 194, "drift_in_energy_as_percent_of_the_kick": -0.4}], "course_of_the_weakest_damaging_kick_in_r²SCAN": {"kick_eV": 13.1, "columns": ["fs", "the struck atom's distance from its site, Å", "its kinetic energy, eV", "the cell's potential energy, eV"], "rows": [[6.76, 0.4, 12.48, 0.62], [8.67, 0.52, 12.12, 0.98], [12.59, 0.74, 11.23, 1.84], [18.79, 1.07, 9.79, 3.16], [25.42, 1.41, 8.64, 4.0], [39.62, 2.08, 7.81, 4.02], [59.17, 2.97, 7.15, 4.46], [89.15, 4.06, 2.51, 8.2], [132.81, 4.46, 0.08, 8.74], [198.34, 4.49, 0.02, 10.69], [295.84, 4.97, 0.24, 9.95], [438.34, 5.19, 0.18, 8.11], [655.84, 4.87, 0.12, 8.53], [978.34, 4.36, 0.4, 7.23], [1465.84, 3.39, 0.32, 4.46]], "highest_potential_energy": {"eV": 11.4, "as_percent_of_the_kick": 87, "fs": 228.3, "the_struck_atom's_distance_from_its_site_Å": 4.57}, "most_kinetic_energy_of_another_atom": {"element": "Ga", "eV": 1.6, "fs": 116.4}, "closest_approaches_Å": {"Ga–Ga": 2.01, "Ga–Sb": 2.14, "Sb–Sb": 2.66}, "error_of_the_PAW_files_for_two_free_atoms_that_close_as_percent_of_the_kick": {"Ga–Ga": -0.1, "Ga–Sb": -0.3}}, "what_it_leaves_in_r²SCAN": {"kick_eV": 13.1, "the_struck_atom_ends": "on a site of Sb, 2.9 Å from its start", "empty_sites": [], "atoms_out_of_place": 2, "those_atoms": [{"atom": "the struck Ga (number 0)", "moved_Å": 2.93, "nearest_site": "Sb", "from_that_site_Å": 0.27, "neighbours_Å": [["Ga", 2.43], ["Ga", 2.43], ["Ga", 2.43], ["Sb", 2.71]]}, {"atom": "another Sb (number 57)", "moved_Å": 2.44, "nearest_site": "Ga", "from_that_site_Å": 0.22, "neighbours_Å": [["Ga", 2.71], ["Sb", 2.85], ["Sb", 2.85], ["Sb", 2.86]]}], "atoms_that_took_a_like_atom's_site": 0, "stored_energy_eV": 1.4, "stored_as_percent_of_the_kick": 11}, "what_the_weakest_kick_that_empties_a_site_leaves_in_r²SCAN": {"kick_eV": 14.3, "the_struck_atom_ends": "on another site of its own element, 6.0 Å from its start", "empty_sites": [{"element": "Ga", "from_the_struck_atom's_site_Å": 0.0}], "atoms_out_of_place": 1, "those_atoms": [{"atom": "another Ga (number 26)", "moved_Å": 3.07, "nearest_site": "Sb", "from_that_site_Å": 2.65, "from_the_nearest_empty_site_or_its_periodic_image_Å": 9.2, "neighbours_Å": [["Sb", 2.78], ["Sb", 2.78], ["Sb", 2.78], ["Sb", 2.78]]}], "atoms_that_took_a_like_atom's_site": 1, "stored_energy_eV": 4.17, "stored_as_percent_of_the_kick": 29}, "energies_by_method": {"about": "Single points in VASP, without spin, on the r²SCAN structures from the kick of 13.1 eV, each less the perfect cell's energy in the same method. They show how far the methods agree on the energies behind the threshold, and aren't thresholds themselves.", "potential_energy_of_its_highest_frame": {"r²SCAN": {"eV": 11.4}, "PBEsol": {"eV": 9.68, "percent_over_r²SCAN": -15.1}, "RPBE": {"eV": 10.02, "percent_over_r²SCAN": -12.1}, "HSE06": {"eV": 11.84, "percent_over_r²SCAN": 3.9}, "with_other_settings": {"r²SCAN on four k-points": {"eV": 11.41, "percent_over_r²SCAN": 0.1}}, "the_methods_agree_on_its_sign": true}, "energy_stored_in_the_relaxed_damage": {"r²SCAN": {"eV": 1.4}, "PBEsol": {"eV": 1.21, "percent_over_r²SCAN": -13.1}, "RPBE": {"eV": 1.25, "percent_over_r²SCAN": -10.5}, "HSE06": {"eV": 1.55, "percent_over_r²SCAN": 10.8}, "with_other_settings": {"r²SCAN on four k-points": {"eV": 1.41, "percent_over_r²SCAN": 0.8}}, "the_methods_agree_on_its_sign": true}, "spin": "In r²SCAN, a start from parallel moments on the atoms around the damage finds no lower state with spin."}, "projectiles_from_r²SCAN's_threshold_for_any_damage": {"about": "The least energy with which each could hand a free atom of this element 12.5 eV, in one head-on collision. These aren't a real ion's thresholds: it loses energy on its way in and pushes on several atoms at once, but in a compound can hand on more by way of another element's atom.", "ions_eV": {"H": 222.0, "He": 60.9, "B": 26.9, "F": 18.6, "Ar": 13.5, "As": 12.5, "Xe": 13.8}, "electron_keV": 306.0}, "repeats": [{"method": "RPBE in place of r²SCAN, at its own lattice constants", "about": "Its search began at the main one's two deciding kicks, and has the same steps of 9.5%, so a smaller change may not show. Even two runs of one kick with the same settings can end differently, as tiny differences grow, so a change needn't come from what was altered.", "threshold_for_any_lasting_damage_eV": 11.4, "percent_over_the_main_one": -9, "kicks_that_left_no_damage_eV": [9.95, 10.9], "kicks_that_left_damage_eV": [11.9, 13.1]}], "structures": {"about": "Lengths are in Å, positions are Cartesian, and atoms are counted from 0.", "primitive_cell": {"symbols": ["Ga", "Sb"], "cell": [[0.0, 3.0667, 3.0667], [3.0667, 0.0, 3.0667], [3.0667, 3.0667, 0.0]], "positions": [[3.0667, 0.0, 3.0667], [1.5333, 1.5333, 1.5333]]}, "struck_atom_of_the_primitive_cell": 0, "supercell_in_primitive_vectors": [[-5, 2, 2], [-2, 5, -1], [2, 1, -5]], "struck_atom_of_the_supercell": {"number": 0, "starts_at": [18.4, -12.267, 0.0]}, "supercell_after_the_kick_of_13.1_eV": {"symbols": ["Ga", "Sb", "Ga", "Sb", "Ga", "Sb", "Ga", "Sb", "Ga", "Sb", "Ga", "Sb", "Ga", "Sb", "Ga", "Sb", "Ga", "Sb", "Ga", "Sb", "Ga", "Sb", "Ga", "Sb", "Ga", "Sb", "Ga", "Sb", "Ga", "Sb", "Ga", "Sb", "Ga", "Sb", "Ga", "Sb", "Ga", "Sb", "Ga", "Sb", "Ga", "Sb", "Ga", "Sb", "Ga", "Sb", "Ga", "Sb", "Ga", "Sb", "Ga", "Sb", "Ga", "Sb", "Ga", "Sb", "Ga", "Sb", "Ga", "Sb", "Ga", "Sb", "Ga", "Sb", "Ga", "Sb", "Ga", "Sb", "Ga", "Sb", "Ga", "Sb", "Ga", "Sb", "Ga", "Sb", "Ga", "Sb", "Ga", "Sb", "Ga", "Sb", "Ga", "Sb", "Ga", "Sb", "Ga", "Sb", "Ga", "Sb", "Ga", "Sb", "Ga", "Sb", "Ga", "Sb", "Ga", "Sb", "Ga", "Sb", "Ga", "Sb", "Ga", "Sb", "Ga", "Sb", "Ga", "Sb", "Ga", "Sb", "Ga", "Sb", "Ga", "Sb", "Ga", "Sb", "Ga", "Sb", "Ga", "Sb", "Ga", "Sb", "Ga", "Sb", "Ga", "Sb", "Ga", "Sb", "Ga", "Sb", "Ga", "Sb", "Ga", "Sb", "Ga", "Sb", "Ga", "Sb", "Ga", "Sb", "Ga", "Sb", "Ga", "Sb"], "cell": [[12.2667, -9.2, -9.2], [12.2667, -9.2, 9.2], [-12.2667, -9.2, 9.2]], "positions": [[20.09, -10.57, 1.69], [16.79, -10.65, -1.61], [18.45, -15.34, 3.11], [16.8, -13.86, 1.6], [18.41, -18.4, 6.14], [16.86, -16.87, 4.61], [21.46, -15.33, 6.13], [19.97, -13.77, 4.6], [18.4, -21.47, 9.2], [16.87, -19.93, 7.67], [12.26, -9.2, -3.06], [10.73, -7.66, -4.6], [12.26, -12.26, 0.01], [10.73, -10.73, -1.53], [15.32, -9.15, 0.05], [13.8, -7.66, -1.54], [12.26, -15.33, 3.07], [10.73, -13.8, 1.54], [15.32, -12.22, 3.12], [13.8, -10.73, 1.54], [12.27, -18.4, 6.13], [10.73, -16.86, 4.6], [15.33, -15.33, 6.15], [13.79, -13.81, 4.61], [18.4, -12.27, 6.13], [16.88, -10.7, 4.61], [12.26, -21.47, 9.19], [10.74, -19.89, 7.69], [15.33, -18.41, 9.2], [13.8, -16.87, 7.67], [18.4, -15.34, 9.19], [16.87, -13.79, 7.67], [12.27, -24.54, 12.26], [10.74, -22.97, 10.77], [9.2, -9.2, 0.0], [7.68, -7.67, -1.53], [6.14, -15.33, 3.06], [4.6, -13.8, 1.53], [9.2, -12.26, 3.07], [7.67, -10.73, 1.53], [12.27, -9.2, 3.08], [10.74, -7.67, 1.53], [6.19, -18.34, 6.12], [4.6, -16.86, 4.59], [9.19, -15.33, 6.13], [7.66, -13.8, 4.6], [12.26, -12.26, 6.15], [10.73, -10.73, 4.6], [15.33, -9.2, 6.14], [13.8, -7.66, 4.6], [9.12, -18.49, 9.28], [7.71, -16.86, 7.69], [12.27, -15.34, 9.21], [10.73, -13.81, 7.67], [15.34, -12.26, 9.2], [13.8, -10.73, 7.67], [9.11, -21.39, 12.17], [6.25, -21.33, 9.32], [12.25, -18.41, 12.27], [10.73, -16.89, 10.71], [3.06, -12.27, 3.07], [1.53, -10.73, 1.54], [6.13, -9.21, 3.06], [4.6, -7.67, 1.53], [9.2, -6.13, 3.06], [7.67, -4.6, 1.53], [3.07, -15.32, 6.13], [1.52, -13.8, 4.6], [6.13, -12.27, 6.13], [4.59, -10.74, 4.6], [9.2, -9.2, 6.14], [7.67, -7.67, 4.59], [6.13, -15.34, 9.19], [4.6, -13.8, 7.67], [9.2, -12.28, 9.21], [7.67, -10.74, 7.67], [12.27, -9.2, 9.21], [10.74, -7.67, 7.67], [6.2, -18.5, 12.18], [4.62, -16.86, 10.76], [9.2, -15.37, 12.26], [7.67, -13.81, 10.74], [12.26, -12.28, 12.27], [10.74, -10.74, 10.73], [9.21, -18.4, 15.31], [7.64, -16.89, 13.78], [3.05, -6.15, 3.05], [1.53, -4.6, 1.53], [6.14, -3.07, 3.06], [4.61, -1.53, 1.52], [-0.01, -12.25, 6.13], [-1.55, -10.76, 4.58], [3.06, -9.2, 6.13], [1.53, -7.67, 4.6], [6.1, -6.16, 6.11], [4.59, -4.61, 4.58], [0.0, -15.32, 9.2], [-1.53, -13.8, 7.66], [3.07, -12.27, 9.21], [1.54, -10.73, 7.67], [6.15, -9.21, 9.2], [4.61, -7.68, 7.67], [9.25, -6.14, 9.25], [7.73, -4.66, 7.6], [3.07, -15.33, 12.26], [1.53, -13.8, 10.74], [6.14, -12.28, 12.27], [4.61, -10.74, 10.74], [9.21, -9.21, 12.27], [7.67, -7.67, 10.74], [6.15, -15.34, 15.32], [4.6, -13.81, 13.8], [9.2, -12.27, 15.34], [7.67, -10.74, 13.8], [6.15, -18.4, 18.39], [4.61, -16.86, 16.86], [3.08, -0.01, 3.06], [1.55, 1.53, 1.53], [-0.01, -6.14, 6.12], [-1.55, -4.61, 4.59], [3.04, -3.1, 6.1], [1.52, -1.53, 4.59], [-3.07, -12.26, 9.19], [-4.59, -10.73, 7.66], [0.0, -9.2, 9.19], [-1.53, -7.67, 7.66], [3.04, -6.16, 9.16], [1.51, -4.6, 7.66], [0.0, -12.26, 12.27], [-1.53, -10.73, 10.73], [3.08, -9.21, 12.26], [1.53, -7.67, 10.74], [0.0, -15.33, 15.33], [-1.54, -13.8, 13.8], [3.07, -12.27, 15.33], [1.54, -10.73, 13.8], [3.07, -15.34, 18.39], [1.53, -13.8, 16.87], [-3.06, -6.13, 9.19], [-4.6, -4.6, 7.67], [-3.06, -9.19, 12.26], [-4.59, -7.66, 10.73], [-3.02, -12.2, 15.33], [-4.6, -10.73, 13.79]]}}, "run_times": ["r²SCAN relaxation of the crystal's own cell in VASP (2 atoms): 38 s on 16 vCPUs (AMD EPYC).", "r²SCAN relaxation in VASP (144 atoms): 487 s on 32 vCPUs (AMD EPYC).", "a leg of a r²SCAN trajectory in VASP, 12 runs (144 atoms): 239 to 3,672 s each on 32 vCPUs (AMD EPYC, Intel Xeon).", "r²SCAN relaxation after a trajectory, in VASP, 2 runs (144 atoms): 453 to 758 s each on 32 vCPUs (AMD EPYC, Intel Xeon).", "single points in VASP (r²SCAN, PBEsol, RPBE), 3 runs (144 atoms): 144 to 171 s each on 32 vCPUs (AMD EPYC).", "single point in VASP (r²SCAN), 4 runs (144 atoms): 175 to 553 s each on 32 vCPUs (AMD EPYC, Intel Xeon).", "single points in VASP (r²SCAN, HSE06), 3 runs (144 atoms): 1,754 to 2,335 s each on 32 vCPUs (AMD EPYC, Intel Xeon).", "r²SCAN single point in VASP, with Bader's charges by critic2 (144 atoms): 167 s on 32 vCPUs (Intel Xeon).", "RPBE relaxation of the crystal's own cell in VASP (2 atoms): 24 s on 16 vCPUs (AMD EPYC).", "RPBE relaxation in VASP (144 atoms): 158 s on 32 vCPUs (Intel Xeon).", "a leg of a RPBE trajectory in VASP, 5 runs (144 atoms): 759 to 3,643 s each on 32 vCPUs (AMD EPYC).", "RPBE relaxation after a trajectory, in VASP, 2 runs (144 atoms): 166 to 229 s each on 32 vCPUs (AMD EPYC)."]}